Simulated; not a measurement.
{"material": "amorphous SiO₂/largely crystalline HfO₂ with an oxide layer of 75% Na and 25% Mo", "family": "dipole layers between amorphous silica and largely crystalline hafnia", "design": {"dopant": "Na", "codopant": "Mo", "share": 25}, "added_cations_1e14_per_cm2": {"Mo": 1.81, "Na": 5.44}, "method": "Learned potentials made this structure. NEP89 quenched the two films, and PET-MAD relaxed them, and then, with every mass set to 25 u, melted the middle of the stack at 5000 K, held it at 3200 K for 4.5 ps, cooled it to 1400 K in 9 ps and then to 100 K, and relaxed it. r²SCAN at 500 eV (PAW, Γ point, dipole correction) then relaxed it for up to 12 steps, towards 0.12 eV/Å. Atoms tagged 0 stayed where the potentials put them, and those tagged 2 moved as one body. The undoped stacks' and crystalline oxides' values were calculated beforehand in the DFT code, with the same PAW files. A threshold shift is the vacuum step of a blank, which is the same stack with a layer of HfO₂, less this stack's.", "check_against_measurements": "This method missed its check: for six elements, differences between mean shifts were 0.32 V off, where 0.25 was allowed and predicting no change gives 0.44. That supports a large change's direction, and not its size. The other quantities are unchecked. No measured shift was compared for Mo. No measured shift was compared for Na.", "limits": "There is no silicon channel, gate metal or fixed charge, and the layer was put at the interface by hand. The potentials have no explicit long-range electrostatics. PET-MAD's energies favour large dipoles more than r²SCAN's do, so it probably exaggerates differences between layers. The slab's free faces can set its gap. The melt's height is fixed by an assumed volume for each oxide, which the added thickness mostly repeats.", "note": "This is one small glass. Its step scatters from glass to glass by 0.6 to 1.2 V, depending on the layer, so only the mean of many is a prediction. A state's shares are as the DFT code divides it among the atoms, and another division would give other shares.", "zero_of_the_shifts": "The blank only adds HfO₂ to HfO₂, which should shift nothing, yet its vacuum step lies 0.26 ± 0.05 V from that of the stack with no layer, for an unknown cause. So the zero of these shifts is unsure by about that much, and those from the blank were mostly more negative than the measured ones.", "threshold_shift_of_all_cells_V": {"mean": -1.388, "standard_error": 0.07, "cells": 127, "mean_from_the_stack_with_no_layer": -1.122}, "r2SCAN": {"vacuum_step_hafnia_less_silica_eV": 1.174, "slab_gap_eV": 1.66, "highest_filled_state_shares": {"O": 0.96, "Si": 0.0, "Hf": 0.04, "Mo": 0.0, "Na": 0.0}, "lowest_empty_state_shares": {"O": 0.38, "Si": 0.0, "Hf": 0.04, "Mo": 0.58, "Na": 0.0}, "threshold_shift_V": -2.819, "largest_force_left_eV_per_angstrom": 0.106, "dopants": {"Mo": {"effective_coordination_number": 4.22, "oxygen_bond_angstrom": 1.803, "share_of_its_oxygens_on_Si": 0.0, "share_of_its_oxygens_on_Hf": 0.89}, "Na": {"effective_coordination_number": 4.56, "oxygen_bond_angstrom": 2.448, "share_of_its_oxygens_on_Si": 0.52, "share_of_its_oxygens_on_Hf": 0.52}}, "Si_O_Si_bridges": 45, "oxygens_on_one_Si": 6, "O_O_bonds": 0}, "structure_from_the_learned_potentials": {"cell_angstrom": [10.5, 10.5, 29.0], "elements": "O Si Si O O Si Si O O Si O O Si O O O O O Si O O O O O O O O O Si O O Si O O O Si Si O O O Si O O O Si O O Si O O Si Si Si O Si O O O O Si O O Si Si Si O Si Si O O O O O O Hf O Hf Hf O O O O Hf Hf O Hf O O O O O O Hf Hf O O Hf Hf O O Hf O O Hf Hf O O O O Hf Hf O O Hf O O Hf O O O O O Hf O O Hf O Hf O Hf O O O O Hf O O O Hf O O O O Hf O O Mo O Na O Na Na O Na O Mo O O Na O Na", "tags": "01110100000101101000111101010101000000001111011110100011100101011101100111221122212122111222121122112212222111121121112212121211122222121122112111111111111111111", "positions_angstrom": [[0.079, 10.281, 7.72], [8.05, 3.4, 11.949], [5.956, 6.317, 10.158], [0.935, 3.66, 9.88], [1.404, 2.57, 7.516], [6.537, 3.426, 9.16], [5.028, 10.358, 7.084], [2.867, 2.865, 5.406], [10.083, 4.404, 7.74], [9.795, 4.608, 6.128], [2.537, 8.238, 8.488], [5.436, 2.335, 9.716], [1.362, 2.436, 5.895], [9.09, 8.302, 11.66], [4.328, 10.411, 10.823], [9.0, 10.304, 5.561], [7.739, 3.362, 10.263], [5.268, 10.115, 8.663], [1.043, 3.939, 8.316], [8.203, 4.44, 5.777], [8.682, 9.145, 9.213], [7.482, 6.919, 10.264], [0.954, 2.227, 11.941], [0.774, 8.948, 10.184], [4.459, 1.349, 6.781], [0.064, 10.334, 12.281], [0.972, 0.906, 5.504], [5.118, 7.744, 9.876], [0.024, 10.211, 6.082], [2.803, 4.264, 11.757], [4.045, 9.175, 6.551], [4.413, 1.58, 10.76], [6.815, 3.069, 7.56], [0.403, 8.743, 5.561], [2.076, 5.134, 7.921], [9.358, 0.05, 8.772], [3.682, 5.298, 8.143], [0.218, 3.483, 5.368], [10.279, 6.094, 5.678], [7.656, 1.917, 5.441], [3.653, 5.598, 11.346], [0.859, 7.727, 12.599], [8.905, 4.694, 12.244], [2.917, 2.038, 10.214], [0.621, 7.326, 6.301], [3.736, 5.538, 9.73], [4.537, 2.037, 12.248], [5.323, 9.356, 10.085], [6.747, 9.422, 10.874], [2.228, 7.192, 6.091], [0.136, 8.82, 11.697], [4.264, 2.882, 6.252], [7.805, 0.562, 6.306], [8.265, 0.832, 7.851], [10.179, 1.26, 11.609], [6.753, 3.332, 12.897], [6.144, 5.054, 9.119], [6.435, 10.212, 6.302], [4.238, 3.925, 7.509], [2.245, 7.307, 13.362], [4.31, 6.599, 7.389], [1.051, 6.37, 10.148], [3.308, 7.849, 7.1], [1.947, 3.089, 11.016], [1.152, 7.611, 9.224], [9.945, 0.949, 9.993], [7.058, 3.302, 5.989], [7.995, 8.452, 10.506], [3.244, 6.944, 12.115], [5.545, 3.432, 5.372], [0.199, 7.421, 7.886], [8.865, 1.949, 12.216], [10.439, 8.329, 17.314], [4.868, 6.588, 15.333], [4.195, 3.741, 22.106], [0.314, 3.744, 23.581], [6.165, 6.7, 16.868], [8.464, 5.679, 18.815], [5.611, 5.496, 21.624], [3.081, 5.491, 21.818], [2.755, 0.24, 23.629], [9.071, 3.767, 19.813], [6.859, 1.99, 23.207], [0.868, 6.982, 18.63], [8.332, 5.491, 21.819], [6.86, 8.989, 23.207], [1.974, 5.207, 18.879], [10.112, 5.358, 17.64], [8.052, 7.423, 17.678], [8.004, 7.239, 23.631], [5.564, 3.744, 23.579], [5.608, 1.994, 21.621], [3.258, 5.567, 15.838], [1.61, 8.988, 23.208], [10.218, 8.138, 14.904], [1.779, 2.077, 18.523], [1.61, 5.49, 23.209], [4.197, 7.241, 22.108], [8.286, 9.84, 16.072], [9.025, 0.566, 19.737], [1.61, 1.99, 23.207], [0.314, 0.244, 23.58], [4.764, 3.949, 15.205], [9.447, 3.741, 22.107], [9.446, 7.242, 22.107], [0.313, 7.245, 23.583], [0.359, 1.994, 21.623], [3.795, 1.351, 14.844], [2.237, 7.04, 16.836], [4.688, 5.578, 19.523], [1.513, 8.956, 15.996], [3.082, 8.99, 21.819], [9.627, 6.952, 19.814], [0.962, 3.864, 17.896], [8.005, 0.239, 23.63], [4.098, 0.137, 19.874], [5.894, 3.323, 16.891], [4.252, 3.687, 20.004], [2.755, 7.238, 23.631], [3.081, 1.992, 21.818], [7.254, 4.793, 17.12], [8.332, 8.991, 21.819], [5.299, 2.423, 14.052], [2.756, 3.74, 23.632], [4.057, 7.327, 20.005], [9.446, 0.242, 22.106], [5.297, 8.214, 17.801], [3.51, 1.966, 19.415], [2.972, 10.009, 17.118], [4.195, 0.241, 22.106], [5.563, 0.245, 23.58], [0.361, 5.495, 21.624], [8.332, 1.992, 21.817], [5.563, 7.244, 23.582], [3.705, 8.988, 18.768], [0.36, 8.994, 21.623], [4.321, 2.143, 17.622], [1.02, 0.408, 15.707], [6.86, 5.49, 23.208], [5.61, 8.994, 21.624], [7.609, 7.173, 15.263], [1.872, 8.502, 19.2], [8.006, 3.74, 23.631], [2.616, 1.425, 16.327], [5.332, 5.671, 11.552], [6.54, 6.121, 19.21], [8.673, 2.121, 19.033], [6.651, 2.129, 15.533], [9.003, 1.366, 15.412], [4.651, 5.187, 17.534], [6.457, 5.662, 13.667], [2.025, 0.15, 9.113], [7.01, 2.192, 18.475], [10.028, 6.04, 13.581], [9.689, 2.366, 17.602], [8.868, 8.234, 16.104], [2.084, 5.928, 14.202], [2.569, 8.529, 14.341], [9.526, 5.365, 10.194], [2.076, 3.676, 16.299], [7.078, 8.635, 19.692]]}, "structure_after_r2SCAN": {"cell_angstrom": [10.5, 10.5, 29.0], "elements": "O Si Si O O Si Si O O Si O O Si O O O O O Si O O O O O O O O O Si O O Si O O O Si Si O O O Si O O O Si O O Si O O Si Si Si O Si O O O O Si O O Si Si Si O Si Si O O O O O O Hf O Hf Hf O O O O Hf Hf O Hf O O O O O O Hf Hf O O Hf Hf O O Hf O O Hf Hf O O O O Hf Hf O O Hf O O Hf O O O O O Hf O O Hf O Hf O Hf O O O O Hf O O O Hf O O O O Hf O O Mo O Na O Na Na O Na O Mo O O Na O Na", "tags": "01110100000101101000111101010101000000001111011110100011100101011101100111221122212122111222121122112212222111121121112212121211122222121122112111111111111111111", "positions_angstrom": [[0.079, 10.281, 7.72], [8.101, 3.381, 11.946], [5.957, 6.325, 10.166], [0.944, 3.643, 9.873], [1.404, 2.57, 7.516], [6.56, 3.433, 9.171], [5.028, 10.358, 7.084], [2.867, 2.865, 5.406], [10.083, 4.404, 7.74], [9.795, 4.608, 6.128], [2.537, 8.238, 8.488], [5.464, 2.335, 9.71], [1.362, 2.436, 5.895], [9.09, 8.322, 11.661], [4.326, 10.43, 10.819], [9.0, 10.304, 5.561], [7.779, 3.374, 10.248], [5.268, 10.115, 8.663], [1.043, 3.939, 8.316], [8.203, 4.44, 5.777], [8.676, 9.146, 9.205], [7.481, 6.933, 10.268], [0.978, 2.202, 11.929], [0.776, 8.918, 10.199], [4.459, 1.349, 6.781], [0.105, 10.313, 12.286], [0.972, 0.906, 5.504], [5.119, 7.756, 9.886], [0.024, 10.211, 6.082], [2.802, 4.269, 11.748], [4.045, 9.175, 6.551], [4.438, 1.605, 10.775], [6.815, 3.069, 7.56], [0.403, 8.743, 5.561], [2.076, 5.134, 7.921], [9.358, 0.05, 8.772], [3.682, 5.298, 8.143], [0.218, 3.483, 5.368], [10.279, 6.094, 5.678], [7.656, 1.917, 5.441], [3.655, 5.601, 11.349], [0.863, 7.674, 12.599], [9.029, 4.626, 12.232], [2.949, 2.059, 10.205], [0.621, 7.326, 6.301], [3.751, 5.542, 9.724], [4.572, 2.07, 12.251], [5.324, 9.369, 10.096], [6.753, 9.442, 10.874], [2.228, 7.192, 6.091], [0.15, 8.79, 11.726], [4.264, 2.882, 6.252], [7.805, 0.562, 6.306], [8.265, 0.832, 7.851], [10.206, 1.232, 11.612], [6.803, 3.346, 12.877], [6.16, 5.059, 9.124], [6.435, 10.212, 6.302], [4.238, 3.925, 7.509], [2.253, 7.275, 13.389], [4.31, 6.599, 7.389], [1.073, 6.345, 10.122], [3.308, 7.849, 7.1], [1.961, 3.086, 11.016], [1.154, 7.604, 9.226], [9.982, 0.926, 9.986], [7.058, 3.302, 5.989], [7.996, 8.464, 10.511], [3.244, 6.942, 12.116], [5.545, 3.432, 5.372], [0.199, 7.421, 7.886], [8.871, 1.903, 12.173], [10.478, 8.256, 17.307], [4.897, 6.53, 15.338], [4.202, 3.667, 22.105], [0.32, 3.67, 23.579], [6.22, 6.65, 16.876], [8.514, 5.588, 18.819], [5.617, 5.422, 21.622], [3.087, 5.417, 21.817], [2.761, 0.166, 23.628], [9.102, 3.714, 19.848], [6.865, 1.916, 23.205], [0.898, 6.914, 18.641], [8.339, 5.417, 21.817], [6.866, 8.915, 23.205], [2.005, 5.138, 18.859], [10.152, 5.276, 17.623], [8.117, 7.343, 17.656], [8.011, 7.165, 23.629], [5.57, 3.67, 23.577], [5.614, 1.92, 21.62], [3.304, 5.513, 15.881], [1.616, 8.914, 23.207], [10.273, 8.088, 14.901], [1.869, 2.013, 18.511], [1.616, 5.416, 23.208], [4.203, 7.167, 22.106], [8.306, 9.762, 16.083], [8.99, 0.435, 19.763], [1.616, 1.916, 23.205], [0.32, 0.17, 23.578], [4.845, 3.9, 15.192], [9.453, 3.667, 22.105], [9.452, 7.168, 22.105], [0.319, 7.171, 23.581], [0.365, 1.92, 21.622], [3.885, 1.304, 14.85], [2.292, 6.991, 16.832], [4.758, 5.51, 19.546], [1.553, 8.916, 16.042], [3.088, 8.916, 21.817], [9.657, 6.883, 19.794], [1.007, 3.78, 17.9], [8.011, 0.165, 23.628], [4.146, 0.064, 19.869], [5.965, 3.268, 16.912], [4.282, 3.63, 20.004], [2.761, 7.164, 23.63], [3.088, 1.918, 21.816], [7.31, 4.742, 17.11], [8.338, 8.917, 21.817], [5.382, 2.372, 14.091], [2.762, 3.666, 23.631], [4.064, 7.241, 19.99], [9.452, 0.168, 22.104], [5.358, 8.157, 17.805], [3.583, 1.9, 19.425], [3.051, 9.944, 17.113], [4.201, 0.167, 22.104], [5.569, 0.171, 23.578], [0.367, 5.421, 21.623], [8.338, 1.918, 21.815], [5.569, 7.17, 23.581], [3.76, 8.919, 18.787], [0.366, 8.92, 21.621], [4.399, 2.078, 17.625], [1.082, 0.369, 15.737], [6.866, 5.416, 23.207], [5.616, 8.92, 21.622], [7.646, 7.108, 15.236], [1.905, 8.453, 19.143], [8.012, 3.666, 23.63], [2.703, 1.362, 16.346], [5.331, 5.674, 11.55], [6.599, 6.066, 19.195], [8.702, 2.036, 19.128], [6.749, 2.094, 15.541], [9.129, 1.274, 15.613], [4.708, 5.123, 17.533], [6.434, 5.628, 13.736], [2.026, 0.132, 9.222], [7.063, 2.164, 18.505], [10.114, 5.902, 13.713], [9.74, 2.272, 17.708], [8.907, 8.161, 16.091], [2.118, 5.888, 14.21], [2.577, 8.506, 14.345], [9.551, 5.375, 10.228], [2.131, 3.611, 16.3], [7.154, 8.617, 19.688]]}, "run_times": ["melt and quench of 2 cells with the learned potential PET-MAD, 64 runs (161 atoms): 1,928 to 7,036 s each on 4 vCPUs (AMD EPYC, Intel Xeon).", "r²SCAN relaxation, 127 runs (161 atoms): 103 to 718 s each on 16 vCPUs (AMD EPYC, Intel Xeon).", "HSE06 single point, 4 runs (161 atoms): 745 to 790 s each on 16 vCPUs (AMD EPYC, Intel Xeon)."]}